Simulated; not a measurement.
{"formula": "Zn4TeSe3", "space_group": "P-43m", "property": "shifts of the vibrations at Γ with pressure", "method": {"name": "harmonic modes at Γ, from force constants by displacements in r²SCAN+rVV10, in cells with 2% less and more volume, with the shape and atoms relaxed", "program": "The DFT code, with our own scripts for the modes and their slopes", "known_error": "In our tests on 14 insulators without moments, half of 62 measured slopes, all under 10 cm⁻¹ per GPa, were met within 0.4, and nine in ten within 1.1."}, "notes": ["A Grüneisen parameter is −d ln ν/d ln V, and a slope is that times the frequency over the bulk modulus, both at zero pressure and 0 K.", "In our tests, two codes' Grüneisen parameters differed by up to 0.15 for lines above 170 cm⁻¹, and mostly by up to 0.4 for those from 90 to 150, and none under 90 was compared. For a line near 90 cm⁻¹ that pressure softens fast, they were −5.9 and −4.4.", "Polar modes are taken at their transverse frequencies.", "The values leave out spin–orbit coupling.", "The remaining notes are on the crystal's structure and ground state.", "The gap in r²SCAN+rVV10 is typically 20 to 30% too narrow, by our tests.", "With spin–orbit coupling a gap in r²SCAN+rVV10 is usually too narrow, so it needn't be nearer the real one than the gap without."], "structure": {"cell": {"a": 5.754}, "sites": [["Zn", "4e", 0.2591, 0.2591, 0.2591], ["Te", "1a", 0, 0, 0], ["Se", "3c", 0, 0.5, 0.5]], "relaxed_in": "r²SCAN+rVV10", "starting_structure": "an ordered model of a disordered alloy, made by putting other elements into a structure from the Materials Project or the Crystallography Open Database and relaxing it with the learned potential PET-OMat"}, "values": {"highest_mode_slope_cm-1_per_GPa": 6.8, "highest_mode_gruneisen_parameter": 2.09, "least_gruneisen_parameter_of_modes_from_50_cm-1": -1.4, "modes": [{"frequency_cm-1": 65, "symmetry": "T2", "allowed_in": "Raman and infrared", "gruneisen_parameter": -1.4, "slope_cm-1_per_GPa": -1.4, "kinetic_energy_and_motion": "Zn 53%, Te 29%, Se 18%"}, {"frequency_cm-1": 65, "symmetry": "T1", "allowed_in": "neither Raman nor infrared", "gruneisen_parameter": -1.3, "slope_cm-1_per_GPa": -1.3, "kinetic_energy_and_motion": "Zn 63%, Se 37%"}, {"frequency_cm-1": 183, "symmetry": "T2", "allowed_in": "Raman and infrared", "gruneisen_parameter": 1.32, "slope_cm-1_per_GPa": 3.8, "kinetic_energy_and_motion": "Se 60%, Te 32%"}, {"frequency_cm-1": 193, "symmetry": "E", "allowed_in": "Raman", "gruneisen_parameter": 1.19, "slope_cm-1_per_GPa": 3.6, "kinetic_energy_and_motion": "Zn 100%; stretches Zn–Se"}, {"frequency_cm-1": 201, "symmetry": "T2", "allowed_in": "Raman and infrared", "gruneisen_parameter": 1.62, "slope_cm-1_per_GPa": 5.2, "kinetic_energy_and_motion": "Zn 54%, Se 37%; stretches Zn–Se and Zn–Te"}, {"frequency_cm-1": 201, "symmetry": "T2", "allowed_in": "Raman and infrared", "gruneisen_parameter": 2.16, "slope_cm-1_per_GPa": 6.9, "kinetic_energy_and_motion": "Se 47%, Zn 43%; stretches Zn–Se"}, {"frequency_cm-1": 202, "symmetry": "A1", "allowed_in": "Raman", "gruneisen_parameter": 0.99, "slope_cm-1_per_GPa": 3.2, "kinetic_energy_and_motion": "Zn 100%; stretches Zn–Te"}, {"frequency_cm-1": 206, "symmetry": "T1", "allowed_in": "neither Raman nor infrared", "gruneisen_parameter": 2.09, "slope_cm-1_per_GPa": 6.8, "kinetic_energy_and_motion": "Se 63%, Zn 37%; stretches Zn–Se"}], "bulk_modulus_GPa": 63}, "ground_state": {"method": "r²SCAN+rVV10", "program": "dft", "energy_above_hull_meV_per_atom": 20, "magnetic_order": "none"}, "notes_on_the_results": {"notes": ["A separate calculation of its harmonic spectrum, by frozen waves, found no imaginary mode at its own wavevectors."]}, "run_times": {"this_property": ["r²SCAN+rVV10 relaxation in a fixed cell, 3 runs (8 atoms, 256 k-points): from 13 s (1 step) to 19 s (2 steps) on 4 vCPUs (Intel Xeon), summing to 50 s.", "r²SCAN+rVV10 finite-difference Γ-point phonons with their ground state, 3 runs (8 atoms, 5×5×5 k-mesh): 26 to 42 s each on 16 vCPUs (AMD EPYC), summing to 94 s.", "Together these used 28 vCPU-minutes."]}}